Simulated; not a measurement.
{"formula": "BaInSn", "space_group": "Imm2", "property": "electric field gradients and quadrupole couplings", "method": {"name": "r²SCAN", "program": "dft", "known_error": "In our tests on 74 crystals, 83 quadrupole couplings of various elements lay typically 10% from the measured ones, and within 25% four times in five, though small ones can be far off."}, "notes": ["The gradients are for atoms at rest. Vzz is the tensor's principal value of largest size. A coupling is the size of eQVzz/h, for the isotope's tabulated quadrupole moment Q (Stone, IAEA, INDC(NDS)-0833, 2021). A site's number counts its element's sites in the structure's order.", "Spin–orbit coupling is left out, which can move the gradients at and beside In and Sn. In our tests it moved some heavy elements' by next to nothing, and Bi's in Bi₂Se₃ by over half."], "caution": "Some of these results are doubtful; see the notes after them.", "values": {"sites": {"Ba1": {"Vzz_1e21_V_per_m2": 4.46, "asymmetry": 0.84, "isotope": "137Ba", "quadrupole_coupling_size_MHz": 25.5, "highest_NQR_line_MHz": 14.1}, "Ba2": {"Vzz_1e21_V_per_m2": -7.0, "asymmetry": 0.53, "isotope": "137Ba", "quadrupole_coupling_size_MHz": 39.9, "highest_NQR_line_MHz": 20.9}, "In": {"Vzz_1e21_V_per_m2": 3.46, "asymmetry": 0.1, "Vzz_axis": "at 84° to its shortest bond (to Sn)", "isotope": "115In", "quadrupole_coupling_size_MHz": 64.7, "highest_NQR_line_MHz": 10.8}, "Sn": {"Vzz_1e21_V_per_m2": -16.1, "asymmetry": 0.2}}}, "structure": {"cell": {"a": 4.891, "b": 10.005, "c": 8.531}, "sites": [["Ba", "2a", 0, 0, 0], ["Ba", "2b", 0, 0.5, 0.049], ["In", "4d", 0, 0.1859, 0.3472], ["Sn", "4d", 0, 0.249, 0.6813]], "relaxed_in": "r²SCAN", "starting_structure": "a calculated one from the Alexandria database"}, "ground_state": {"method": "r²SCAN", "program": "dft", "energy_above_hull_meV_per_atom": 31, "magnetic_order": "none"}, "notes_on_the_results": {"notes": ["Among the atoms of In, Vzz lies along 2 different directions.", "By Löwdin's projections, In's p orbital along the axis of Vzz holds 0.70 electrons, and the two across it 0.67 each on average. These counts move charge from anions to cations, so they compare only between sites with like neighbours, and to about 0.03 electron. In our tests an imbalance of under 0.2 electron followed the gradient poorly.", "At Ba1, Ba2 and Sn, a coarser mesh of k-points may change the gradient by up to a quarter, or by 0.04 × 10²¹ V/m² where it is small.", "Where the asymmetry is near 1, Vzz's sign and axis say little.", "The remaining notes are on the crystal's structure and ground state.", "The crystal lies 31 meV per atom above another structure of this formula, one from OQMD in space group P6_3/mmc."]}, "run_times": {"this_property": ["r²SCAN single point with electric field gradients, 2 runs (6 atoms): 9 s (1,215 k-points) and 34 s (2,304 k-points) on 16 vCPUs.", "r²SCAN single point (6 atoms, 500 k-points): 50 s on 4 vCPUs (Intel Xeon).", "Together these used 15 vCPU-minutes."]}}